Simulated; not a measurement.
{"formula": "Pd12PtCu6", "space_group": "R-3", "property": "Bader charges", "method": {"name": "r²SCAN, with Bader's analysis of the density", "program": "our DFT code", "known_error": "In our tests on over 100 crystals, our DFT code's and VASP's mean charges of an element differed by 0.01 e in the median, and by about 0.3 e at most, in perchlorates, where our DFT code's match a calculation with all the electrons."}, "notes": ["A Bader charge is not an oxidation state: in a salt it's usually smaller, and in an alloy it also counts how the atoms share the space.", "Our own script averages the atoms' charges, and gives any maximum of the density on a bond between two like atoms of a non-metal or metalloid to those atoms.", "Electrons between the atoms, as in an electride, count as an atom's unless the density has a maximum there.", "The values leave out spin–orbit coupling."], "values": {"mean_charges_e": {"Pd": -0.11, "Pt": -0.24, "Cu": 0.26}, "mean_basin_volumes_Å3": {"Pd": 15.1, "Pt": 16.5, "Cu": 11.3}}, "structure": {"cell": {"a": 11.773, "c": 6.628}, "sites": [["Pd", "18f", 0.0142, 0.1424, 0.6637], ["Pd", "18f", 0.0662, 0.5608, 0.6712], ["Pt", "3a", 0, 0, 0], ["Cu", "18f", 0.0342, 0.2809, 0.3308]], "relaxed_in": "r²SCAN", "starting_structure": "a calculated one from the Alexandria database"}, "ground_state": {"method": "r²SCAN", "program": "our DFT code", "energy_above_hull_meV_per_atom": 19, "magnetic_order": "none"}, "run_times": {"this_property": ["Our DFT code, r²SCAN single point with Bader charges (19 atoms, 392 k-points): 30 s on 16 vCPUs (Intel Xeon)."]}}